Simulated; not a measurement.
{"property": "XPS core-level shifts at a defect", "host": "zinc-blende ZnS", "formula": "ZnS", "space_group": "F-43m", "defect": "S on a site of Zn", "symbol": "S_Zn(0)", "charge": 0, "series": ["Core-level shifts of the host's atoms around native defects in zinc-blende ZnS"], "method": "Every value is calculated by DFT, and not measured, in the plane-wave PAW program VASP 6.6.1. The cell has 216 sites, on a lattice from r²SCAN in our DFT code, with one mean-value k-point, a cutoff of 320 eV, a finer grid for the density than usual and the PAW files S_GW and Zn. The start is the lowest state of this charge in an earlier search of many sites, shapes and spins, in r²SCAN and HSE06. Its relaxation is in the meta-GGA r²SCAN, as a closed shell. That state's bonds, charges and core levels are used to choose at most three atoms, within 5.5 Å of the defect. On that structure, r²SCAN, the screened hybrid HSE06 and the GGA PBEsol give each one's binding energy as the difference of two total energies (ΔSCF), without and with a whole core hole. Its electron leaves the cell, the valence electrons relax, and the atoms and the other core electrons are held. The hole has no spin, and there is no spin–orbit coupling. Such an energy holds a constant of the PAW file, so only its shift is given, from a reference in the same supercell. Our own code aligns each cell with the perfect one by its far atoms' core levels, and takes out the potential of a charged defect's images, as Kumagai and Oba's point charges (Phys. Rev. B 89, 195205) in the crystal's calculated static permittivity. Bader charges are from critic2, with the smooth valence density summed in the whole density's basins, so they can differ from all-electron ones. The warm-ups start from neutral atoms' density, which in a charged cell draws a harmless warning from VASP's mixer (BRMIX).", "definitions": "A positive shift is to a higher binding energy. It's that between two peaks of one sample, with one Fermi level, in the limit of few defects. A defect that moves the Fermi level also moves all the peaks together, which isn't counted. A charged defect's own potential is counted, with no screening by free carriers or by a nearby defect of the other sign. The initial-state part is from the Kohn–Sham core level in the ground state, and the screening part is the rest, which is negative where the electrons screen the hole better than at the reference. The final state is the one that an SCF with a closed shell reached, and there are no satellites, widths or intensities. Few atoms lie beside a dilute defect, so a shift doesn't show that its peak could be seen. A small v is a vacancy.", "lab_check": "This method missed its lab check, whose mark was a mean miss of 25%. On 36 shifts of a host's atom with one or two known bonds changed, r²SCAN's mean miss was 0.63 eV, or 56% of the measured shifts' mean size (59% in HSE06 and 52% in PBEsol). Of the 34 that were measured at 0.3 eV or more, it gave 33 the right sign and 1 almost no shift, but it gave the smaller shift of Si–H in silicon the wrong sign. All are lines of O, C, Si, Ge or As, so no metal's line was checked, and none was measured at a lone defect in a bulk crystal. They are of the same bond at a surface, at an interface or in a film, where its strain, screening and charge differ. Our shift was too large in 13 of the 14 where our defect was charged (mostly O–H), and too small in 15 of the 22 where it was neutral. On 6 shifts between two forms of a guest, mostly in heavily doped or implanted samples, r²SCAN's mean miss was 2.55 eV (89%), with every sign right. Most of that miss is from two shifts in SiO₂ between forms of opposite charge, which it made about 2.5 times too large.", "known_error": "In our tests in r²SCAN, a cell about twice as large moved 35 shifts at 16 charged defects by a mean 0.02 eV (1.5% of their mean size) and at most 0.08, and 12 shifts at 6 neutral ones by a mean 0.04 eV (6%) and at most 0.15, at a deep defect in silicon. A cutoff of 600 eV with harder PAW files for the light elements moved 20 shifts by a mean 0.01 eV (0.7%). Like atoms' core levels in the perfect cells differ by up to 0.04 eV, and mostly by under 0.01, so a shift of under 0.1 eV means little. Searching 47 defects again, with three times the random moves, found a state that was over 0.1 eV lower at 5 of their 154 stable charges (3%), all in oxides.", "notes": ["In our tests on a few gas molecules, the frozen core of this PAW file for S made S 2p shifts about 6% larger than all-electron ΔSCF's in PySCF."], "lines": [{"line": "S 2p", "atom": "S1", "which": "part of the defect itself, on no site of S's own or sharing one", "neighbours_in_r²SCAN": "3 S at 2.23 to 2.57 Å", "Bader_charge_in_r²SCAN_e": 0.1, "against": "the line of S in the perfect crystal", "shift_eV": {"r²SCAN": 1.11, "HSE06": 1.42, "PBEsol": 0.92}, "agreement_between_methods": "The three methods agree on the sign. They span 0.50 eV, or 43% of their mean size.", "parts_in_r²SCAN_eV": {"initial_state": 1.41, "screening": -0.3}, "alignment_and_images_included_in_r²SCAN_eV": 0.02, "reference_sites_in_r²SCAN": [{"neighbours": "4 Zn at 2.33 Å", "Bader_charge_e": -0.94}]}, {"line": "S 2p", "atom": "S5", "which": "of the S at and around the defect, the one with the largest negative initial-state shift, which is on or near a site of its own, 3.2 Å from the nearest part of the defect", "neighbours_in_r²SCAN": "3 Zn at 2.25 Å", "Bader_charge_in_r²SCAN_e": -0.92, "against": "the line of S in the perfect crystal", "shift_eV": {"r²SCAN": -0.97, "HSE06": -0.99, "PBEsol": -0.92}, "agreement_between_methods": "The three methods agree on the sign. They span 0.07 eV, or 7% of their mean size.", "parts_in_r²SCAN_eV": {"initial_state": -1.03, "screening": 0.06}, "alignment_and_images_included_in_r²SCAN_eV": 0.02, "reference_sites_in_r²SCAN": [{"neighbours": "4 Zn at 2.33 Å", "Bader_charge_e": -0.94}]}, {"line": "Zn 2p", "atom": "Zn19", "which": "of the Zn at and around the defect, the one with the largest initial-state shift, which is on or near a site of its own, 4.5 Å from the nearest part of the defect", "neighbours_in_r²SCAN": "4 S at 2.25 to 2.37 Å", "Bader_charge_in_r²SCAN_e": 0.93, "against": "the line of Zn in the perfect crystal", "shift_eV": {"r²SCAN": -0.31, "HSE06": -0.32, "PBEsol": -0.29}, "agreement_between_methods": "The three methods agree on the sign. They span 0.03 eV, or 10% of their mean size.", "parts_in_r²SCAN_eV": {"initial_state": -0.3, "screening": -0.01}, "alignment_and_images_included_in_r²SCAN_eV": 0.02, "reference_sites_in_r²SCAN": [{"neighbours": "4 S at 2.33 Å", "Bader_charge_e": 0.94}]}], "structure_in_r²SCAN": {"shape": "One S lies 0.81 Å from a 4-fold site of Zn, with 3 S at 2.23 to 2.57 Å.", "largest_force_eV_per_Å": 0.03, "triplet_above_the_closed_shell_at_this_structure_and_k_point_eV": 1.46, "nearest_and_most_shifted_atoms": {"columns": "atom, x, y and z (Å from the defect's middle), Bader charge (e), and initial-state shift (eV; S 2p and Zn 2p) from its own site in the perfect crystal, or for one of the defect's own atoms from its reference", "rows": ["S1 0.000 0.000 0.000 +0.10 +1.41", "S2 -1.766 -0.948 0.984 -0.63 +0.87", "S3 0.945 1.772 0.995 -0.64 +0.84", "S4 1.065 -1.077 -2.082 -0.80 -0.19", "S5 -1.805 1.798 -1.939 -0.92 -1.03", "Zn6 2.357 0.358 2.251 +0.95 +0.07", "Zn7 -0.361 -2.362 2.250 +0.94 +0.07", "Zn8 2.305 -2.313 -0.588 +0.95 -0.10", "S9 0.946 -0.951 3.557 -0.94 +0.06", "S10 3.617 -0.947 0.800 -0.94 +0.04", "S11 0.942 -3.625 0.800 -0.94 +0.04", "Zn12 2.221 3.085 -0.590 +0.94 +0.19", "Zn13 -3.091 -2.229 -0.595 +0.94 +0.20", "Zn14 -3.195 0.524 2.205 +0.94 +0.19", "Zn15 -0.530 3.196 2.210 +0.94 +0.18", "Zn16 2.296 0.419 -3.333 +0.94 -0.05", "Zn17 -3.110 3.104 -0.648 +0.93 -0.27", "Zn18 -0.507 3.086 -3.256 +0.93 -0.30", "Zn19 -3.092 0.501 -3.258 +0.93 -0.30"]}, "primitive_cell_Å": ["2.6951 -2.6951 0.0000", "-2.6951 0.0000 -2.6951", "2.6951 2.6951 0.0000"], "supercell_matrix": [[-3, 0, 3], [-3, 0, -3], [-3, -6, -3]], "nearest_image_Å": 16.2}, "run_times": ["r²SCAN relaxation in VASP, with core levels and a triplet's single point (216 atoms): 4,546 s on 16 vCPUs (AMD EPYC).", "r²SCAN relaxation of the perfect cell in VASP, with core levels (216 atoms): 794 s on 16 vCPUs (Intel Xeon).", "r²SCAN single point in VASP, and its Bader charges in critic2, 2 runs (216 atoms): 1,267 to 1,277 s each on 16 vCPUs (Intel Xeon).", "r²SCAN single points without a core hole and with each, in VASP, from a semilocal warm-up, 3 runs (216 atoms): 1,336 to 3,220 s each on 16 vCPUs (AMD EPYC).", "HSE06 single point without a core hole, in VASP, from a semilocal warm-up, 2 runs (216 atoms): 3,442 to 4,687 s each on 16 vCPUs (AMD EPYC).", "HSE06 single point with a core hole, in VASP, from a semilocal warm-up, 5 runs (216 atoms): 3,780 to 6,043 s each on 16 vCPUs (AMD EPYC, Intel Xeon).", "PBEsol single points without a core hole and with each, in VASP, from a semilocal warm-up, 3 runs (216 atoms): 1,178 to 1,288 s each on 16 vCPUs (AMD EPYC, Intel Xeon).", "PBEsol single point without a core hole, in VASP, from a semilocal warm-up (216 atoms): 475 s on 16 vCPUs (AMD EPYC)."]}